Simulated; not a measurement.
{"formula": "ZnWO4", "space_group": "P2/c", "property": "point defect", "of": {"defect": "N on O's site", "site": ["O", "4g", 0.2438, 0.124, 0.5969]}, "method": {"name": "r²SCAN supercell at one k-point, searched from several starting structures in PBEsol, relaxed in VASP, given its energies by single points in our DFT code, corrected for its size, and set against HSE06's band edges", "program": "VASP 6.6.1 for the supercells' structures, with our DFT code for their energies, our DFT code for the band edges and the permittivity, and pydefect 0.10.1 for the correction", "known_error": "Twenty-four acceptors' levels were 0.26 eV from measured ones on average, and mostly too deep; formation energies were 0.5 eV off for Schottky and Frenkel pairs, nearly all in halides, and a like calculation of neutral oxygen vacancies was 0.8 eV off. All those tests but the oxygen vacancies' had VASP's energies for the supercells, and not our DFT code's. The cells weren't relaxed again in our DFT code, which would usually change the energies only slightly. A capture's relaxation and emission peak are more sensitive to that."}, "notes": ["No charge more positive than +3 was calculated, though it may reach one, so a level may be missing, and the formation energy too high. Only the nearest neighbours are listed, so longer bonds may be left out. In such a compound of W, HSE06's gap may be too wide as well as too narrow, and the levels' depths err with it. The edges' error also passes into the formation energies of charged states, and of those with a shallow or localised carrier.", "The remaining notes are on the crystal's structure and ground state.", "In a wide-gap oxide of Ti, V, Nb, Ta, Mo or W, the gap in r²SCAN is typically 0 to 15% below the measured edge of absorption, by our tests."], "caution": "The crystal's structure or ground state is in some doubt; see the notes after the results.", "values": {"host_band_gap_eV": 4.39, "stable_charges": null, "transition_levels": [{"charges": "+3/+2", "above_valence_band_eV": null, "below_conduction_band_eV": null}, {"charges": "+2/-1", "above_valence_band_eV": null, "below_conduction_band_eV": null}], "formation_energy_with_fermi_level_at_valence_band_top_eV": {"+3": null, "+2": null, "+1": null, "0": 2.8, "-1": 4.54}, "formation_energy_with_fermi_level_in_mid_gap_eV": 2.34, "growth_for_these_energies": {"favours_the_defect": "most", "chemical_potentials_from_elements_at_0_K_eV": {"N": -1.03, "O": -3.16}, "in_equilibrium_with": ["N₂ gas at 1000 K and 1 bar", "solid ZnO from the Materials Project", "solid Zn₂W₃O₈ from our own calculations"]}, "unpaired_electrons": {"+3": null, "+2": null, "-1": 0}, "capture_of_a_carrier": {"charge_before": 0, "captures": "electron", "zero_phonon_line_eV": 2.66, "relaxation_energy_eV": 1.0, "mean_phonon_energy_meV": 71, "huang_rhys_factor": 14.1, "classical_barrier_to_nonradiative_capture_eV": 0.68, "emission_peak_if_radiative_eV": 1.65, "emission_width_at_300_K_eV": 0.67}}, "structure": {"cell": {"a": 4.675, "b": 5.725, "c": 4.912, "beta": 90.56}, "sites": [["Zn", "2e", 0, 0.1795, 0.25], ["W", "2f", 0.5, 0.683, 0.25], ["O", "4g", 0.2438, 0.124, 0.5969], ["O", "4g", 0.2832, 0.394, 0.0635]], "relaxed_in": "r²SCAN", "starting_structure": "a measured one from the Crystallography Open Database"}, "ground_state": {"method": "r²SCAN", "program": "our DFT code", "energy_above_hull_meV_per_atom": 0, "magnetic_order": "none"}, "notes_on_the_results": {"notes": ["Charges from +3 to −1 were calculated, in a supercell of 96 atoms whose images lie 11.0 Å apart. There, at one mean-value k-point, away from Γ, VASP relaxed 15 defect structures with PBEsol, and then, with r²SCAN, the best at each charge that the defect held. A relaxation stops, often at its first step in the second functional, once it is predicted to gain under 4 meV more in the first or 8 meV in the second, and that gain is counted. One that runs out of steps may have up to 50 meV left. The size correction (after Kumagai and Oba) uses a static permittivity of 14 to 22 by axis. Of two sites it is on the one that is lowest at a charge of −1, by 0.06 eV in PBEsol. Its other charges were started only there, and on another site its levels may differ.", "Aligned by the mean electrostatic potential, HSE06's valence-band top lies 0.80 eV below r²SCAN's, and its conduction-band bottom 0.41 eV above r²SCAN's, whose gap is 3.18 eV with the supercell's settings. These values leave out spin–orbit coupling, which hardly changes the ground state's gap. Unless it is said below, a deep level stays put while those edges move, so its depth changes by that edge's shift.", "The formation energies and levels are from single points in our DFT code with r²SCAN, at the same k-point, on the structures that VASP relaxed: the perfect cell's and the defect's at charges of +3, +2, +1, 0 and −1, and also as the trapped hole distorts it. The elements' energies are our DFT code's too, as the chemical potentials are. The structures, the spins, the orbitals that decide which states count and the relaxation that follows a capture are VASP's. So are r²SCAN's own gap and band edges above.", "A charge between +2 and −1 may be stable too.", "At a charge of −1, it has 1 W at 1.75 Å and 2 Zn at 2.00 to 2.06 Å, where O had 1 W at 1.79 Å and 2 Zn at 2.07 to 2.21 Å. At a charge of +2, with one unpaired electron and 57% of the atoms' spin on one N, it has 1 O at 1.34 Å and 1 Zn at 2.10 Å, where O had 1 W at 1.79 Å and 1 Zn at 2.07 Å (of which 1 W is now 2.12 Å away), and lies 0.7 Å off the site, and one O atom has moved 0.8 Å towards the defect's site. At a charge of +3, it has 1 O at 1.25 Å and 1 Zn at 2.10 Å, where O had 1 W at 1.79 Å and 1 Zn at 2.07 Å (of which 1 W is now 2.21 Å away), and lies 0.8 Å off the site, and one O atom has moved 1.0 Å towards the defect's site.", "At a charge of 0 the defect can capture an electron from the conduction-band bottom, which frees 2.66 eV. The atoms then move, by 2.2 amu^½ Å in mass-weighted distance, and give 1.00 eV to phonons, so the emission peaks at 1.65 eV. Of that relaxation, 0.29 eV is the correction for the cell's size, mostly for the ions' polarisation beyond it. The motion and its forces are only those within the cell. By the forces that set off that motion, the phonons' mean energy is 71 meV, and so the Huang–Rhys factor is 14. That makes the band 0.63 eV wide at half its height in the cold, and 0.67 eV at 300 K. The two states' parabolas cross 0.68 eV up, which is the classical barrier to capture without light. Any error in HSE06's gap passes into these energies. This capture is at the level (0/−1), 1.73 eV above the valence-band top and 2.66 eV below the conduction-band bottom. That isn't among the levels above, since the state at a charge of 0 didn't come out stable. In that state, with one unpaired electron and 64% of the atoms' spin on one N, it has 1 W at 1.89 Å and 2 Zn at 2.03 to 2.12 Å, where O had 1 W at 1.79 Å and 2 Zn at 2.07 to 2.21 Å. Stiff modes rule the phonons' mean energy, so the Huang–Rhys factor is a lower bound. In our tests in GaN, this method's emission peaks were 0.15 to 0.9 eV too low.", "N₂ and O₂ are taken as no richer than at 1000 K and 1 bar, and all else is at 0 K. With the Fermi level near enough to the valence-band top its energy is below zero, so it would form until it had pushed the Fermi level back.", "With two or more holes, this defect may have a lower structure than the search found, since the atoms around it can then bond or move in more ways than were tried. So the values that this is likeliest to change aren't given, and the others are for the structures that were found.", "The remaining notes are on the crystal's structure and ground state.", "Learned potentials relaxed some other structures of this formula and put them higher, and DFT didn't calculate them, so one may still be lower."]}, "run_times": {"this_property": ["Our DFT code, r²SCAN single point, 8 runs: from 9 s (12 atoms, 72 k-points) to 78 s (96 atoms, 1 k-point, spin-polarised) on 4 vCPUs (Intel Xeon), summing to 4.8 min.", "Our DFT code, HSE06 single point with band energies (12 atoms, 48 k-points, bands at 5 k-points): 36 s on 16 vCPUs (AMD EPYC).", "Our DFT code, r²SCAN single point with band energies, 2 runs (12 atoms, 160 k-points): 10 s (bands at 4 k-points) and 14 s (bands at 18 k-points) on 4 vCPUs (Intel Xeon).", "Our DFT code, r²SCAN DFPT Γ-point phonons, permittivity and Born charges with their ground state (12 atoms, 72 k-points, further k-points of its own for the field's response): 55 s on 4 vCPUs (Intel Xeon 6975P-C).", "pydefect, finite-size charge corrections, 25 runs: 2 to 4 s each on 4 vCPUs, summing to 68 s.", "Its runs, timed or not, include those on the perfect crystal, and any on an element, but not those behind its hull of competing phases."]}}